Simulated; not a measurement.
{"step": "acac* → CH3C(CH)O* + CH3CO*", "abbreviations": {"acac": "acetylacetonate, C5H7O2"}, "face": "NiSi(111)", "about": "Part of a network of reactions for the thermal atomic layer deposition of NiSi on itself. The slab was cut from the crystal at rev-vdW-DF2's lattice (a = 5.156, b = 3.364, c = 5.600 Å), and is 8.2 Å thick, with its lowest 57% of atoms held and Ni and Si outermost. In rev-vdW-DF2 it had the lowest surface energy, by only 1 to 3%, of 39 endings of 9 low-index faces that aren't polar, each in its smallest cell, at chemical potentials midway between those of the film's equilibria with its two neighbouring solids. In rev-vdW-DF2's tests of this slab with Cl, CO and an adatom, a finer k-mesh than the energies' moved an energy of adsorption by up to 0.01 eV (0.8%), a wider cell (where the site was the same) by 0.009 eV (0.7%), and more held layers by 0.03 eV (2.3%), where the percentages are of those energies' mean size.", "method": "Plane-wave PAW DFT in our DFT code. rev-vdW-DF2 made the structures and vibrations, from starts that learned potentials proposed, and r²SCAN+rVV10, optB88-vdW and RPBE are single points on those structures. optB88-vdW is close kin to rev-vdW-DF2, so their agreement shows little, and RPBE has no dispersion, so it binds large fragments too weakly. A star marks what is adsorbed. Each fragment is alone in its cell on a clean face, where a film that grows is crowded and rough. Energies are electronic, with no zero-point energy unless they say so. The slab is Ni42Si48, with its lowest 51 atoms held, in a cell of 1.16 nm² by 25 Å, with a dipole correction. Its k-mesh is 2×2 shifted for structures and 3×3 shifted for energies, which are extrapolated from a Gaussian smearing of 0.2 eV. Each energy had a search for lower electronic states. rev-vdW-DF2's also tested for a magnet, and the other methods have spin only where it found one. Wavenumbers are with the slab held still, so by the reduced mass the stretch of a bond to one of its atoms is too low, by up to about half where that atom is much the lighter. Reactants and products are each at their lowest found, and apart, from runs that aren't among those timed here. Atoms count as bonded within 1.22 times the sum of their covalent radii plus 0.1 Å, and hollows of different stacking aren't told apart.", "search": "The learned potential PET-MAD began 18 scans and 40 guesses with the bonds half made, and refined the lowest, which it also tried at 24 other places. Another learned potential climbed from 32 copies of the lowest tops. DFT tried 2 of the lowest paths, and a lower one may exist. Moves between sites and conformers are taken to be faster than the step. One calculator jumped between all these structures, which is the likely cause of any warning on its trajectory's energy.", "known_errors": ["Against 15 barriers of small molecules on Ru, Rh, Ir and NiAl, derived from measurements (three are those of functionals that match molecular beams, one of them RPBE), the mean absolute error was 0.41 eV (46% of the mean size) in rev-vdW-DF2, 0.50 (55%) in r²SCAN+rVV10, 0.35 (39%) in optB88-vdW and 0.16 (18%) in RPBE. On average rev-vdW-DF2 put the 7 from the gas 0.56 eV (77%) too low, the 5 splittings on the surface 0.29 eV (31%) too low and the 3 recombinations 0.28 eV (22%) too high. In rev-vdW-DF2, 29 differences between them of over 0.2 eV (0.87 on average) were 58% off, and 86% had the right sign. So rev-vdW-DF2 missed our pass mark (0.2 eV and 25%, with differences under 50% off and 85% right in sign). RPBE met it. Trends between faces are barely tested. No measured case had a halogen, a precursor or a large ligand, or was on Mo or a silicide.", "A random 162 steps were searched again on PET-MAD alone, about three times as hard and from another seed. In rev-vdW-DF2 its top was over 0.1 eV lower (about 14% of a typical barrier) in 24, and that much higher in 11. Only 10 of the lower ones were converged saddles that lead to the products, and those were at most 0.5 eV lower.", "As a test of the program alone, VASP made r²SCAN+rVV10 single points on the same structures for 1099 steps of smaller fragments without spin. Its barriers differed from our DFT code's by a mean 0.004 eV (0.6% of their mean size), and by at most 0.03."], "outcome": "The top is a saddle that was converged on DFT's forces, with a negative curvature along its mode. DFT relaxations from its two sides gave the structures before and after it. Those could stop at 0.05 eV/Å, so either may be a shelf and no true minimum.", "top_above_the_reactants_eV": {"rev-vdW-DF2": 0.75, "r²SCAN+rVV10": 0.79, "optB88-vdW": 0.69, "RPBE": 0.6, "range": "0.19 eV, 27% of their mean size (0.10 eV without RPBE)"}, "reaction_energy_eV": {"rev-vdW-DF2": -0.45, "r²SCAN+rVV10": -0.6, "optB88-vdW": -0.43, "RPBE": -0.65, "range": "0.22 eV, 41% of their mean size (0.17 eV without RPBE)", "signs": "agree"}, "rates": {"about": "By transition-state theory, at kT/h over the highest in free energy of the top and the two sides, with no tunnelling, diffusion or count of equivalent paths. Where two fragments meet, a constant is per site, and is to be multiplied by both coverages. The adsorbate's atoms vibrate harmonically on a rigid slab, with imaginary modes and those under 50 cm⁻¹ raised to that, which understates the entropy of what is loosely bound.", "°C": [200, 300, 400], "forward": {"rev-vdW-DF2_zero_point_change_to_the_top_eV": -0.06, "rev-vdW-DF2_prefactor_over_the_top_at_300_°C_per_s": "1.2e+13", "log10_rate_constant_per_s": {"rev-vdW-DF2": [5.6, 6.9, 7.9], "r²SCAN+rVV10": [5.2, 6.6, 7.6], "optB88-vdW": [6.3, 7.5, 8.4], "RPBE": [7.2, 8.3, 9.0], "range": [2.0, 1.7, 1.4], "range_without_RPBE": [1.1, 0.9, 0.8]}}, "backward": {"rev-vdW-DF2_zero_point_change_to_the_top_eV": 0.01, "rev-vdW-DF2_prefactor_over_the_top_at_300_°C_per_s": "2.9e+12", "log10_rate_constant_per_s": {"rev-vdW-DF2": [-0.4, 1.8, 3.4], "r²SCAN+rVV10": [-2.4, 0.2, 2.0], "optB88-vdW": [0.4, 2.5, 4.0], "RPBE": [-0.9, 1.4, 3.1], "range": [2.8, 2.3, 2.0], "range_without_RPBE": [2.8, 2.3, 2.0]}}}, "in_rev-vdW-DF2": {"apart": {"acac*": "O to 1 Si (×2); C to 1 Si", "CH3CO*": "C to 2 Si; O to 1 Si", "CH3C(CH)O*": "C to 2 Si; O to 1 Si"}, "along_the_path": {"before": {"eV_against_the_top_on_the_structures_mesh": -0.44, "parting_C5–C7_Å": 1.59, "bonded": "C to 1 Si (×2); O to 1 Si (×2)"}, "top": {"eV_against_the_top_on_the_structures_mesh": 0.0, "parting_C5–C7_Å": 2.3, "bonded": "C to 1 Si (×2); O to 1 Si (×2)"}, "after": {"eV_against_the_top_on_the_structures_mesh": -0.02, "parting_C5–C7_Å": 2.64, "bonded": "C to 1 Si (×2); O to 1 Si (×2)"}}, "at_the_top": {"bonds_to_the_slab_Å": {"C5–Si(s)": [1.94], "O6–Si(s)": [1.77], "C7–Si(s)": [1.89], "O14–Si(s)": [1.77]}, "own_bonds_Å": {"C1–C5": 1.5, "C5–O6": 1.32, "C7–C9": 1.39, "C9–C10": 1.5, "C9–O14": 1.32}, "bader_charge_e": -2.37, "bader_charges_e": {"C1": 0.03, "C5": 0.11, "O6": -1.31, "C7": -0.73, "C9": 0.62, "C10": 0.03, "O14": -1.33}, "work_function_eV": {"clean": 4.92, "with_it": 4.05}, "largest_move_of_a_slab_atom_Å": 0.48, "wavenumbers_cm-1": "152i 73 127 148 179 182 186 230 243 262 324 345 367 421 560 589 619 669 840 924 928 976 997 1005 1108 1110 1218 1315 1336 1348 1390 1408 1411 1420 1457 2927 2938 2989 2990 3033 3038 3048", "structure_Å": "C1 0.00 0.00 2.75; H2 -1.00 -0.46 2.76; H3 -0.13 1.09 2.82; H4 0.59 -0.32 3.62; C5 0.72 -0.30 1.47; O6 1.99 0.06 1.48; C7 0.94 -2.58 1.61; H8 1.78 -2.35 2.28; C9 -0.13 -3.21 2.23; C10 -0.21 -3.42 3.71; H11 0.67 -3.02 4.23; H12 -0.30 -4.49 3.93; H13 -1.12 -2.94 4.11; O14 -1.18 -3.68 1.59; Si(s) -0.23 -0.46 -0.22; Si(s) 2.88 0.08 -0.06; Si(s) 1.44 -2.86 -0.19; Si(s) -1.46 -3.70 -0.16"}}, "run_times": ["a search for a fragment's poses with the learned potential PET-MAD (104 atoms): 745 s on 16 vCPUs (AMD EPYC).", "a search for a step's saddles with the learned potential PET-MAD (104 atoms): 913 s on 16 vCPUs (AMD EPYC).", "rev-vdW-DF2 search for a saddle and its ends in our DFT code, with the learned potential PET-MAD choosing the steps (104 atoms): 945 s on 16 vCPUs (Intel Xeon).", "rev-vdW-DF2 relaxation of a slab in our DFT code (90 atoms): 40 s on 16 vCPUs (AMD EPYC).", "rev-vdW-DF2 single point on a slab in our DFT code, with a search for lower electronic states, 3 runs (90 to 104 atoms): 27 to 363 s each on 16 vCPUs (AMD EPYC).", "r²SCAN+rVV10 single point on a slab in our DFT code, with a search for lower electronic states, 2 runs (90 to 104 atoms): 126 to 140 s each on 16 vCPUs (AMD EPYC).", "optB88-vdW single point on a slab in our DFT code, with a search for lower electronic states, 2 runs (90 to 104 atoms): 44 to 94 s each on 16 vCPUs (AMD EPYC).", "RPBE single point on a slab in our DFT code, with a search for lower electronic states, 2 runs (90 to 104 atoms): 29 to 70 s each on 16 vCPUs (AMD EPYC).", "searches for saddles and their ends with a learned potential, and not DFT (104 atoms): 28 s on one shared H100.", "rev-vdW-DF2 force constants of an adsorbate by finite differences in our DFT code, 3 runs (104 atoms): 347 to 820 s each on 16 vCPUs (AMD EPYC)."]}